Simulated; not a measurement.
{"formula": "Na2ZrSnSe4", "space_group": "P2/m", "property": "plasma frequency and Fermi velocity", "method": {"name": "r²SCAN+rVV10", "program": "The DFT code and BoltzTraP2 26.3.1", "known_error": "In our tests on 28 metals, its plasma frequencies missed the measured ones by 13% in the median and were mostly too high, most of all in the magnets Fe and FeSn, at 1.7 and 2.6 times the measured."}, "notes": ["BoltzTraP2 interpolated the bands from 793 irreducible k-points. The sums over the Fermi surface are at 300 K, without spin–orbit coupling. The plasma frequency is Drude's, unscreened. All electrons are taken to have one mean free path λ, which isn't calculated. Correlations that make electrons heavier are left out."], "caution": "Some of these results are doubtful; see the notes after them.", "values": {"plasma_frequency_eV": 0.72, "rms_fermi_velocity_1e5_m_per_s": 2.4, "resistivity_times_mean_free_path_1e-16_ohm_m2": 251, "lowest_plasma_frequency_eV": 0.33, "highest_plasma_frequency_eV": 0.86, "resistivity_times_mean_free_path_along_best_axis_1e-16_ohm_m2": 162, "resistivity_times_mean_free_path_along_worst_axis_1e-16_ohm_m2": 854}, "structure": {"cell": {"a": 7.119, "b": 4.013, "c": 7.214, "beta": 108.25}, "sites": [["Na", "1a", 0, 0, 0], ["Na", "1f", 0, 0.5, 0.5], ["Zr", "1e", 0.5, 0.5, 0], ["Sn", "1g", 0.5, 0, 0.5], ["Se", "2m", 0.2768, 0, 0.7745], ["Se", "2n", 0.2699, 0.5, 0.2327]], "relaxed_in": "r²SCAN+rVV10", "starting_structure": "a calculated one from the Alexandria database"}, "ground_state": {"method": "r²SCAN+rVV10", "program": "dft", "energy_above_hull_meV_per_atom": 32, "magnetic_order": "none"}, "notes_on_the_results": {"notes": ["The plasma frequency is 0.86 eV along b, 0.85 at 8° from the normal to the ab plane and 0.33 at 8° from a, with a root mean square of 0.72. On their own k-mesh, these sums have 0.085 states per eV and atom at the Fermi level.", "The resistivity times λ is 162 × 10⁻¹⁶ Ω m² along b, 216 at 2° from the normal to the ab plane and 854 at 2° from a, with a harmonic mean of 251.", "In this method it has few carriers, whose number rests on a slight overlap of the bands, so these figures are only rough.", "The remaining notes are on the crystal's structure and ground state.", "The ground state's bands, in r²SCAN+rVV10, touch or overlap only slightly, and that functional can close a real gap."]}, "run_times": {"this_property": ["r²SCAN+rVV10 single point with band energies, 5 runs (8 atoms, 240 k-points): from 12 s to 33 s (both of those: bands at 320 k-points) on 16 vCPUs, summing to 1.7 min.", "BoltzTraP2, band interpolation and Boltzmann transport, 3 runs (8 atoms, 2 bands): from 3 s (113 irreducible k-points) to 8 s (793 irreducible k-points) on 4 vCPUs (Intel Xeon), summing to 14 s.", "Together these used 28 vCPU-minutes."]}}